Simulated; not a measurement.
{"formula": "WBr2Cl2", "space_group": "C2/m", "property": "effective masses", "method": {"name": "r²SCAN+U+rVV10 without spin–orbit coupling or phonons, as the bare bands' conductivity masses, averaged over each edge's carriers at 300 K", "program": "The DFT code and BoltzTraP2 26.3.1"}, "notes": ["A carrier's mass is the harmonic mean over directions.", "The distance to the next band is the least at one k-point, among the states within 0.1 eV of the edge.", "The masses are averaged over magnetic domains.", "Spin–orbit coupling on its heavy atoms can change the masses markedly.", "The moments are held in their order, which a real crystal may have lost at 300 K. Another order, even of nearly the same energy, can halve or double a heavy mass.", "Values are capped at 50 mₑ. A heavier mass is only rough, and the interpolation's noise can make it far too light.", "These masses can depend strongly on the U, and with the same U two codes differed by a quarter in one of our tests. Real carriers in such a crystal may hop as small polarons, which are left out.", "The remaining notes are on the crystal's structure and ground state.", "The magnetic orders were compared without spin–orbit coupling, which is strong on W, and can change which is lowest.", "r²SCAN+U+rVV10 can choose the wrong magnetic order, or give one to a crystal that really has none.", "With a U, an order of the d orbitals can distort a crystal far more than it really does."], "caution": "Some of these results are doubtful; see the notes after them.", "structure": {"cell": {"a": 11.45, "b": 8.111, "c": 7.493, "beta": 129.42}, "sites": [["W", "4i", 0.0004, 0, 0.2456], ["Br", "4i", 0.2081, 0, 0.2058], ["Br", "4i", 0.2001, 0, 0.6982], ["Cl", "8j", -0.0001, 0.2859, 0.2455]], "relaxed_in": "r²SCAN+U+rVV10 (U = 3 eV on W)", "starting_structure": "a calculated one from the Open Quantum Materials Database"}, "values": {"electron_mass_mₑ": 3.5, "electron_masses_by_direction_mₑ": {"along a": 1.8, "along b": 3.6, "normal to the ab plane": "over 50"}, "electron_density_of_states_mass_mₑ": 6.7, "effective_density_of_conduction_states_at_300_K_per_cm3": 4.3e+20, "distance_to_the_next_conduction_band_of_its_spin_eV": 0.09, "hole_mass_mₑ": 6.1, "hole_masses_by_direction_mₑ": {"at 10° from the normal to the ab plane": 3.1, "along b": 6.1, "at 10° from a": "over 50"}, "hole_density_of_states_mass_mₑ": 7.5, "effective_density_of_valence_states_at_300_K_per_cm3": 5.2e+20, "distance_to_the_next_valence_band_of_its_spin_eV": 0.11}, "ground_state": {"method": "r²SCAN+U+rVV10", "program": "dft", "energy_above_hull_meV_per_atom": 22, "magnetic_order": "antiferromagnetic"}, "notes_on_the_results": {"notes": ["Electrons: 1.75 mₑ along a, 3.64 along b and 200 normal to the ab plane, with a harmonic mean of 3.53. Their density-of-states mass, with all bands and valleys, is 6.69 mₑ. At the edge's own wavevector, the next band of its spin lies 0.14 eV higher. Among the states within 0.1 eV of the edge, that vertical distance falls to about 0.09 eV.", "Holes: 3.13 mₑ at 10° from the normal to the ab plane, 6.14 along b and 150 at 10° from a, with a harmonic mean of 6.13. Their density-of-states mass, with all bands and valleys, is 7.54 mₑ. At the edge's own wavevector, the next band of its spin lies 0.13 eV lower. Among the states within 0.1 eV of the edge, that vertical distance falls to about 0.11 eV.", "The magnetic cell is twice as large as the crystal's primitive cell. That folds the bands, so the next band can be the same one, brought from another wavevector.", "The remaining notes are on the crystal's structure and ground state.", "A U works against bonds between atoms of Mo or W, and favours moments in their place. In this crystal, atoms of Mo or W have moments, and their polyhedra share edges or faces. Not all such neighbours really bond. But if these do, their moments, their couplings and the gap may be false, and a form with shorter bonds may be more stable.", "The gap in r²SCAN+U+rVV10 may be too narrow, but a U on Mo or W can also open a gap in a crystal that is really a metal."], "on_the_method": {"known_error": "We have no test on magnets or on bands as narrow as its electrons' and holes', whose masses depend strongly on the functional and the U, and whose real carriers often hop as small polarons."}}, "run_times": {"this_property": ["r²SCAN+U+rVV10 single point with band energies, 6 runs (20 atoms, 90 k-points, spin-polarised): from 19 s (bands at 2 k-points) to 1.9 min (bands at 303 k-points) on 16 vCPUs (Intel Xeon), summing to 7.1 min.", "BoltzTraP2, band interpolation and Boltzmann transport (20 atoms, 8 bands, 586 irreducible k-points): 6 s on 4 vCPUs (AMD EPYC).", "Together these used 1.9 vCPU-hours."]}}